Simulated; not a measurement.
{"formula": "RbCuAl(PO4)2", "space_group": "P2_1/c", "property": "band gap", "method": {"name": "HSE06, without phonons or spin–orbit coupling", "program": "dft", "known_error": "In our tests on nine magnetic oxides of copper, HSE06's gap was always wider than the measured one, by 1.4 eV on average."}, "notes": ["Excitations within a partly filled d shell can absorb light far below this gap.", "Coordinates of k are in the reciprocal axes of the conventional cell.", "The remaining notes are on the crystal's structure and ground state.", "r²SCAN can choose the wrong magnetic order, or give one to a crystal that really has none."], "structure": {"cell": {"a": 5.06, "b": 14.078, "c": 9.398, "beta": 100.01}, "sites": [["Rb", "4e", 0.2129, 0.173, 0.2855], ["Cu", "4e", 0.2391, 0.0414, 0.9502], ["Al", "4e", 0.249, 0.6299, 0.8896], ["P", "4e", 0.2745, 0.6717, 0.55], ["P", "4e", 0.276, 0.0122, 0.6637], ["O", "4e", 0.0033, 0.0487, 0.6946], ["O", "4e", 0.0956, 0.5855, 0.4856], ["O", "4e", 0.1613, 0.7419, 0.9594], ["O", "4e", 0.2335, 0.5783, 0.0746], ["O", "4e", 0.2502, 0.6881, 0.7078], ["O", "4e", 0.407, 0.092, 0.5881], ["O", "4e", 0.4321, 0.159, 0.9685], ["O", "4e", 0.4483, 0.5103, 0.3117]], "relaxed_in": "r²SCAN", "starting_structure": "a calculated one from the Materials Project"}, "values": {"band_gap_eV": 4.16, "gap_type": "indirect", "valence_top_at": "zone-boundary point k = (0.5, 0, −0.5)", "conduction_bottom_at": "Γ", "least_direct_gap_eV": 4.22, "least_direct_gap_at": "zone-boundary point k = (0.5, 0, −0.5)", "sizes_of_the_largest_moments_within_atomic_spheres_μB": {"Cu": 0.77}}, "ground_state": {"method": "r²SCAN", "program": "dft", "energy_above_hull_meV_per_atom": 0, "band_gap_eV": 1.81, "magnetic_order": "antiferromagnetic"}, "run_times": {"this_property": ["HSE06 single point with band energies (52 atoms, 12 k-points, bands at 8 k-points, spin-polarised): 2.1 min on 32 vCPUs (AMD EPYC)."]}}